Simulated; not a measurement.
{"series": "dissociative adsorption, as the crystal changes (reaction: Si₂H₆(g) → Si₂H₅* + H*; face: (001)-2×1; cover of the other sites: none; site: the two atoms of one dimer)", "what_changes": "the crystal", "about": "These values are gathered from the members' own records, and the series may have further members that aren't given here. A pair of members is compared in the methods that have both. The methods disagree on it if two put it in opposite orders, each by more than any stated margin, and it's otherwise too close to tell if one is within that margin. Signs are counted likewise. A percentage is null where the mean size is within the margin. Agreement between methods doesn't show that they're right.", "quantities": [{"quantity": "the barrier from the lowest earlier minimum on the surface to the saddle, in eV", "methods_and_checks": ["Plane-wave PAW DFT on slabs in the DFT code, with no zero-point terms. A learned potential proposed the structures, r²SCAN+rVV10 converged them, and any other method is a single point on those. This sort of step missed our check against measurements. Against 3 measured activation energies of hydrides' and HCl's sticking on Si(001) and Ge(001), with zero-point terms added and the lowest of our mechanisms for each, r²SCAN+rVV10 was off by 0.33 eV on average (98% of their mean size), and too low in each. On the same structures the error was 0.26 eV (77%) in HSE06-D3(BJ), 0.21 eV (62%) in rev-vdW-DF2, 0.19 eV (57%) in RPBE. An apparent activation energy of sticking is only a rough measure of the saddle's energy from the gas. RPBE has no dispersion term, so can put a state that dispersion binds, as it does a large adsorbed molecule, far too high. The methods' agreement is therefore also counted without it."], "members": [{"member": "Ge, at the two atoms of one dimer (bare Ge and bare Ge)", "r²SCAN+rVV10": 0.49, "HSE06-D3(BJ)": 0.63, "rev-vdW-DF2": 0.57, "RPBE": 0.33}, {"member": "Si, at the two atoms of one dimer (bare Si and bare Si)", "r²SCAN+rVV10": 0.17, "HSE06-D3(BJ)": 0.23, "rev-vdW-DF2": 0.26, "RPBE": 0.18}, {"member": "Si₀.₂₅Ge₀.₇₅, at the two atoms of one dimer (bare Si and bare Si)", "note": "Its own record lists a doubt.", "r²SCAN+rVV10": 0.13, "HSE06-D3(BJ)": 0.18, "rev-vdW-DF2": 0.2, "RPBE": 0.18}, {"member": "Si₀.₅Ge₀.₅, at the two atoms of one dimer (bare Si and bare Si)", "note": "Its own record lists a doubt.", "r²SCAN+rVV10": 0.27, "HSE06-D3(BJ)": 0.33, "rev-vdW-DF2": 0.34, "RPBE": 0.14}, {"member": "Si₀.₇₅Ge₀.₂₅, at the two atoms of one dimer (bare Si and bare Si)", "note": "Its own record lists a doubt.", "r²SCAN+rVV10": 0.2, "HSE06-D3(BJ)": 0.26, "rev-vdW-DF2": 0.28, "RPBE": 0.18}], "agreement": {"margin": 0.03, "all methods but RPBE": {"on_each_member's_sign": {"agree": 5, "disagree": 0}, "on_each_pair's_order": {"agree": 9, "disagree": 0, "too_close_to_tell": 1}}, "all methods": {"on_each_member's_sign": {"agree": 5, "disagree": 0}, "on_each_pair's_order": {"agree": 4, "disagree": 3, "too_close_to_tell": 3}}, "HSE06-D3(BJ) against r²SCAN+rVV10": {"on_each_member's_sign": {"agree": 5, "disagree": 0}, "on_each_pair's_order": {"agree": 9, "disagree": 0, "too_close_to_tell": 1}, "mean_difference": 0.074, "mean_absolute_difference_as_percent_of_the_mean_size": 29.4, "mean_absolute_difference_in_changes_between_members_as_percent_of_their_mean_size": 22.0}, "rev-vdW-DF2 against r²SCAN+rVV10": {"on_each_member's_sign": {"agree": 5, "disagree": 0}, "on_each_pair's_order": {"agree": 9, "disagree": 0, "too_close_to_tell": 1}, "mean_difference": 0.078, "mean_absolute_difference_as_percent_of_the_mean_size": 31.0, "mean_absolute_difference_in_changes_between_members_as_percent_of_their_mean_size": 6.1}, "RPBE against r²SCAN+rVV10": {"on_each_member's_sign": {"agree": 5, "disagree": 0}, "on_each_pair's_order": {"agree": 4, "disagree": 3, "too_close_to_tell": 3}, "mean_difference": -0.05, "mean_absolute_difference_as_percent_of_the_mean_size": 29.4, "mean_absolute_difference_in_changes_between_members_as_percent_of_their_mean_size": 68.3}}}, {"quantity": "the largest rise on the whole way from the reactants to the products, any desorption included, in eV", "methods_and_checks": ["Plane-wave PAW DFT on slabs in the DFT code, with no zero-point terms. A learned potential proposed the structures, r²SCAN+rVV10 converged them, and any other method is a single point on those. This sort of step missed our check against measurements. Against 3 measured activation energies of hydrides' and HCl's sticking on Si(001) and Ge(001), with zero-point terms added and the lowest of our mechanisms for each, r²SCAN+rVV10 was off by 0.33 eV on average (98% of their mean size), and too low in each. On the same structures the error was 0.26 eV (77%) in HSE06-D3(BJ), 0.21 eV (62%) in rev-vdW-DF2, 0.19 eV (57%) in RPBE. An apparent activation energy of sticking is only a rough measure of the saddle's energy from the gas. RPBE has no dispersion term, so can put a state that dispersion binds, as it does a large adsorbed molecule, far too high. The methods' agreement is therefore also counted without it."], "members": [{"member": "Ge, at the two atoms of one dimer (bare Ge and bare Ge)", "r²SCAN+rVV10": 0.49, "HSE06-D3(BJ)": 0.63, "rev-vdW-DF2": 0.57, "RPBE": 0.72}, {"member": "Si, at the two atoms of one dimer (bare Si and bare Si)", "r²SCAN+rVV10": 0.17, "HSE06-D3(BJ)": 0.23, "rev-vdW-DF2": 0.26, "RPBE": 0.31}, {"member": "Si₀.₂₅Ge₀.₇₅, at the two atoms of one dimer (bare Si and bare Si)", "note": "Its own record lists a doubt.", "r²SCAN+rVV10": 0.13, "HSE06-D3(BJ)": 0.18, "rev-vdW-DF2": 0.2, "RPBE": 0.3}, {"member": "Si₀.₅Ge₀.₅, at the two atoms of one dimer (bare Si and bare Si)", "note": "Its own record lists a doubt.", "r²SCAN+rVV10": 0.27, "HSE06-D3(BJ)": 0.33, "rev-vdW-DF2": 0.34, "RPBE": 0.32}, {"member": "Si₀.₇₅Ge₀.₂₅, at the two atoms of one dimer (bare Si and bare Si)", "note": "Its own record lists a doubt.", "r²SCAN+rVV10": 0.2, "HSE06-D3(BJ)": 0.26, "rev-vdW-DF2": 0.28, "RPBE": 0.33}], "agreement": {"margin": 0.03, "all methods but RPBE": {"on_each_member's_sign": {"agree": 5, "disagree": 0}, "on_each_pair's_order": {"agree": 9, "disagree": 0, "too_close_to_tell": 1}}, "all methods": {"on_each_member's_sign": {"agree": 5, "disagree": 0}, "on_each_pair's_order": {"agree": 4, "disagree": 0, "too_close_to_tell": 6}}, "HSE06-D3(BJ) against r²SCAN+rVV10": {"on_each_member's_sign": {"agree": 5, "disagree": 0}, "on_each_pair's_order": {"agree": 9, "disagree": 0, "too_close_to_tell": 1}, "mean_difference": 0.074, "mean_absolute_difference_as_percent_of_the_mean_size": 29.4, "mean_absolute_difference_in_changes_between_members_as_percent_of_their_mean_size": 22.0}, "rev-vdW-DF2 against r²SCAN+rVV10": {"on_each_member's_sign": {"agree": 5, "disagree": 0}, "on_each_pair's_order": {"agree": 9, "disagree": 0, "too_close_to_tell": 1}, "mean_difference": 0.078, "mean_absolute_difference_as_percent_of_the_mean_size": 31.0, "mean_absolute_difference_in_changes_between_members_as_percent_of_their_mean_size": 6.1}, "RPBE against r²SCAN+rVV10": {"on_each_member's_sign": {"agree": 5, "disagree": 0}, "on_each_pair's_order": {"agree": 4, "disagree": 0, "too_close_to_tell": 6}, "mean_difference": 0.144, "mean_absolute_difference_as_percent_of_the_mean_size": 57.1, "mean_absolute_difference_in_changes_between_members_as_percent_of_their_mean_size": 48.8}}}, {"quantity": "the saddle's energy from the gas, in eV", "methods_and_checks": ["Plane-wave PAW DFT on slabs in the DFT code, with no zero-point terms. A learned potential proposed the structures, r²SCAN+rVV10 converged them, and any other method is a single point on those. This sort of step missed our check against measurements. Against 3 measured activation energies of hydrides' and HCl's sticking on Si(001) and Ge(001), with zero-point terms added and the lowest of our mechanisms for each, r²SCAN+rVV10 was off by 0.33 eV on average (98% of their mean size), and too low in each. On the same structures the error was 0.26 eV (77%) in HSE06-D3(BJ), 0.21 eV (62%) in rev-vdW-DF2, 0.19 eV (57%) in RPBE. An apparent activation energy of sticking is only a rough measure of the saddle's energy from the gas. RPBE has no dispersion term, so can put a state that dispersion binds, as it does a large adsorbed molecule, far too high. The methods' agreement is therefore also counted without it."], "members": [{"member": "Ge, at the two atoms of one dimer (bare Ge and bare Ge)", "r²SCAN+rVV10": -0.06, "HSE06-D3(BJ)": -0.13, "rev-vdW-DF2": 0.14, "RPBE": 0.72}, {"member": "Si, at the two atoms of one dimer (bare Si and bare Si)", "r²SCAN+rVV10": -0.46, "HSE06-D3(BJ)": -0.6, "rev-vdW-DF2": -0.35, "RPBE": 0.31}, {"member": "Si₀.₂₅Ge₀.₇₅, at the two atoms of one dimer (bare Si and bare Si)", "note": "Its own record lists a doubt.", "r²SCAN+rVV10": -0.39, "HSE06-D3(BJ)": -0.51, "rev-vdW-DF2": -0.24, "RPBE": 0.3}, {"member": "Si₀.₅Ge₀.₅, at the two atoms of one dimer (bare Si and bare Si)", "note": "Its own record lists a doubt.", "r²SCAN+rVV10": -0.38, "HSE06-D3(BJ)": -0.5, "rev-vdW-DF2": -0.23, "RPBE": 0.32}, {"member": "Si₀.₇₅Ge₀.₂₅, at the two atoms of one dimer (bare Si and bare Si)", "note": "Its own record lists a doubt.", "r²SCAN+rVV10": -0.42, "HSE06-D3(BJ)": -0.56, "rev-vdW-DF2": -0.31, "RPBE": 0.33}], "agreement": {"margin": 0.03, "all methods but RPBE": {"on_each_member's_sign": {"agree": 4, "disagree": 1}, "on_each_pair's_order": {"agree": 8, "disagree": 0, "too_close_to_tell": 2}}, "all methods": {"on_each_member's_sign": {"agree": 0, "disagree": 5}, "on_each_pair's_order": {"agree": 4, "disagree": 0, "too_close_to_tell": 6}}, "HSE06-D3(BJ) against r²SCAN+rVV10": {"on_each_member's_sign": {"agree": 5, "disagree": 0}, "on_each_pair's_order": {"agree": 8, "disagree": 0, "too_close_to_tell": 2}, "mean_difference": -0.118, "mean_absolute_difference_as_percent_of_the_mean_size": 34.5, "mean_absolute_difference_in_changes_between_members_as_percent_of_their_mean_size": 19.0}, "rev-vdW-DF2 against r²SCAN+rVV10": {"on_each_member's_sign": {"agree": 4, "disagree": 1}, "on_each_pair's_order": {"agree": 8, "disagree": 0, "too_close_to_tell": 2}, "mean_difference": 0.144, "mean_absolute_difference_as_percent_of_the_mean_size": 42.1, "mean_absolute_difference_in_changes_between_members_as_percent_of_their_mean_size": 26.2}, "RPBE against r²SCAN+rVV10": {"on_each_member's_sign": {"agree": 0, "disagree": 5}, "on_each_pair's_order": {"agree": 4, "disagree": 0, "too_close_to_tell": 6}, "mean_difference": 0.738, "mean_absolute_difference_as_percent_of_the_mean_size": 215.8, "mean_absolute_difference_in_changes_between_members_as_percent_of_their_mean_size": 29.8}}}, {"quantity": "the adsorption energy, in eV", "methods_and_checks": ["Plane-wave PAW DFT on slabs in the DFT code, with no zero-point terms. A learned potential proposed the structures, r²SCAN+rVV10 converged them, and any other method is a single point on those. This sort of step missed our check against measurements. Against 3 measured activation energies of hydrides' and HCl's sticking on Si(001) and Ge(001), with zero-point terms added and the lowest of our mechanisms for each, r²SCAN+rVV10 was off by 0.33 eV on average (98% of their mean size), and too low in each. On the same structures the error was 0.26 eV (77%) in HSE06-D3(BJ), 0.21 eV (62%) in rev-vdW-DF2, 0.19 eV (57%) in RPBE. An apparent activation energy of sticking is only a rough measure of the saddle's energy from the gas. RPBE has no dispersion term, so can put a state that dispersion binds, as it does a large adsorbed molecule, far too high. The methods' agreement is therefore also counted without it."], "members": [{"member": "Ge, at the two atoms of one dimer (bare Ge and bare Ge)", "r²SCAN+rVV10": -0.54, "HSE06-D3(BJ)": -0.75, "rev-vdW-DF2": -0.43, "RPBE": 0.39}, {"member": "Si, at the two atoms of one dimer (bare Si and bare Si)", "r²SCAN+rVV10": -0.63, "HSE06-D3(BJ)": -0.83, "rev-vdW-DF2": -0.61, "RPBE": 0.14}, {"member": "Si₀.₂₅Ge₀.₇₅, at the two atoms of one dimer (bare Si and bare Si)", "note": "Its own record lists a doubt.", "r²SCAN+rVV10": -0.51, "HSE06-D3(BJ)": -0.69, "rev-vdW-DF2": -0.43, "RPBE": 0.13}, {"member": "Si₀.₅Ge₀.₅, at the two atoms of one dimer (bare Si and bare Si)", "note": "Its own record lists a doubt.", "r²SCAN+rVV10": -0.65, "HSE06-D3(BJ)": -0.83, "rev-vdW-DF2": -0.57, "RPBE": 0.18}, {"member": "Si₀.₇₅Ge₀.₂₅, at the two atoms of one dimer (bare Si and bare Si)", "note": "Its own record lists a doubt.", "r²SCAN+rVV10": -0.62, "HSE06-D3(BJ)": -0.82, "rev-vdW-DF2": -0.58, "RPBE": 0.15}], "agreement": {"margin": 0.03, "all methods but RPBE": {"on_each_member's_sign": {"agree": 5, "disagree": 0}, "on_each_pair's_order": {"agree": 6, "disagree": 0, "too_close_to_tell": 4}}, "all methods": {"on_each_member's_sign": {"agree": 0, "disagree": 5}, "on_each_pair's_order": {"agree": 3, "disagree": 2, "too_close_to_tell": 5}}, "HSE06-D3(BJ) against r²SCAN+rVV10": {"on_each_member's_sign": {"agree": 5, "disagree": 0}, "on_each_pair's_order": {"agree": 6, "disagree": 0, "too_close_to_tell": 4}, "mean_difference": -0.194, "mean_absolute_difference_as_percent_of_the_mean_size": 32.9, "mean_absolute_difference_in_changes_between_members_as_percent_of_their_mean_size": 21.6}, "rev-vdW-DF2 against r²SCAN+rVV10": {"on_each_member's_sign": {"agree": 5, "disagree": 0}, "on_each_pair's_order": {"agree": 6, "disagree": 0, "too_close_to_tell": 4}, "mean_difference": 0.066, "mean_absolute_difference_as_percent_of_the_mean_size": 11.2, "mean_absolute_difference_in_changes_between_members_as_percent_of_their_mean_size": 59.5}, "RPBE against r²SCAN+rVV10": {"on_each_member's_sign": {"agree": 0, "disagree": 5}, "on_each_pair's_order": {"agree": 3, "disagree": 1, "too_close_to_tell": 6}, "mean_difference": 0.788, "mean_absolute_difference_as_percent_of_the_mean_size": 133.6, "mean_absolute_difference_in_changes_between_members_as_percent_of_their_mean_size": 173.0}}}, {"quantity": "the reaction energy, in eV", "methods_and_checks": ["Plane-wave PAW DFT on slabs in the DFT code, with no zero-point terms. A learned potential proposed the structures, r²SCAN+rVV10 converged them, and any other method is a single point on those. This sort of step missed our check against measurements. Against 3 measured activation energies of hydrides' and HCl's sticking on Si(001) and Ge(001), with zero-point terms added and the lowest of our mechanisms for each, r²SCAN+rVV10 was off by 0.33 eV on average (98% of their mean size), and too low in each. On the same structures the error was 0.26 eV (77%) in HSE06-D3(BJ), 0.21 eV (62%) in rev-vdW-DF2, 0.19 eV (57%) in RPBE. An apparent activation energy of sticking is only a rough measure of the saddle's energy from the gas. RPBE has no dispersion term, so can put a state that dispersion binds, as it does a large adsorbed molecule, far too high. The methods' agreement is therefore also counted without it."], "members": [{"member": "Ge, at the two atoms of one dimer (bare Ge and bare Ge)", "r²SCAN+rVV10": -1.79, "HSE06-D3(BJ)": -1.95, "rev-vdW-DF2": -1.41, "RPBE": -0.78}, {"member": "Si, at the two atoms of one dimer (bare Si and bare Si)", "r²SCAN+rVV10": -2.54, "HSE06-D3(BJ)": -2.69, "rev-vdW-DF2": -2.3, "RPBE": -1.59}, {"member": "Si₀.₂₅Ge₀.₇₅, at the two atoms of one dimer (bare Si and bare Si)", "note": "Its own record lists a doubt.", "r²SCAN+rVV10": -2.55, "HSE06-D3(BJ)": -2.67, "rev-vdW-DF2": -2.26, "RPBE": -1.57}, {"member": "Si₀.₅Ge₀.₅, at the two atoms of one dimer (bare Si and bare Si)", "note": "Its own record lists a doubt.", "r²SCAN+rVV10": -2.57, "HSE06-D3(BJ)": -2.7, "rev-vdW-DF2": -2.26, "RPBE": -1.55}, {"member": "Si₀.₇₅Ge₀.₂₅, at the two atoms of one dimer (bare Si and bare Si)", "note": "Its own record lists a doubt.", "r²SCAN+rVV10": -2.55, "HSE06-D3(BJ)": -2.68, "rev-vdW-DF2": -2.27, "RPBE": -1.55}], "agreement": {"margin": 0.03, "all methods but RPBE": {"on_each_member's_sign": {"agree": 5, "disagree": 0}, "on_each_pair's_order": {"agree": 4, "disagree": 0, "too_close_to_tell": 6}}, "all methods": {"on_each_member's_sign": {"agree": 5, "disagree": 0}, "on_each_pair's_order": {"agree": 4, "disagree": 0, "too_close_to_tell": 6}}, "HSE06-D3(BJ) against r²SCAN+rVV10": {"on_each_member's_sign": {"agree": 5, "disagree": 0}, "on_each_pair's_order": {"agree": 4, "disagree": 0, "too_close_to_tell": 6}, "mean_difference": -0.138, "mean_absolute_difference_as_percent_of_the_mean_size": 5.8, "mean_absolute_difference_in_changes_between_members_as_percent_of_their_mean_size": 6.4}, "rev-vdW-DF2 against r²SCAN+rVV10": {"on_each_member's_sign": {"agree": 5, "disagree": 0}, "on_each_pair's_order": {"agree": 4, "disagree": 0, "too_close_to_tell": 6}, "mean_difference": 0.3, "mean_absolute_difference_as_percent_of_the_mean_size": 12.5, "mean_absolute_difference_in_changes_between_members_as_percent_of_their_mean_size": 19.7}, "RPBE against r²SCAN+rVV10": {"on_each_member's_sign": {"agree": 5, "disagree": 0}, "on_each_pair's_order": {"agree": 4, "disagree": 0, "too_close_to_tell": 6}, "mean_difference": 0.992, "mean_absolute_difference_as_percent_of_the_mean_size": 41.3, "mean_absolute_difference_in_changes_between_members_as_percent_of_their_mean_size": 10.8}}}]}